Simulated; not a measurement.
{"formula": "CeCr4Al8", "space_group": "I4/mmm", "property": "relaxed structure and formation energy", "method": {"name": "r²SCAN", "program": "dft", "known_error": "On magnetic metals in our tests, it missed measured formation enthalpies by 0.08 eV per atom and volumes by 2% on average."}, "notes": ["A learned potential took the relaxation's first steps, and DFT finished it. No distortion of lower symmetry was looked for, except any that an order of spins or orbitals brings, so the crystal may be unstable against one.", "The hull is built from a list of measured and predicted phases of these elements, in the same method. Most of those were relaxed by a learned potential and then loosely by DFT, which in a few left the potential's cell as it was.", "In our tests the cohesive energies of 22 transition metals missed by 0.4 eV per atom on average, and a compound carries its elements' errors in proportion.", "The states at the Fermi level are averaged over about 0.1 eV.", "A label such as Al1 counts that element's sites, in the structure's order.", "Our list of phases has no other structure of this formula, so none was compared.", "r²SCAN leaves the 4f electron of trivalent Ce at the Fermi level, which can make an insulator a metal. A partly filled 4f shell has several states in r²SCAN, and a calculation can end in one that is up to 0.1 eV per atom above the lowest. r²SCAN puts the magnetic metals Cr, Fe and Co too low in energy beside many of their compounds, so one that has been made can seem unstable, most of all where that element is among its competing phases. In our tests, the formation energies of CoSb, Co₂P, Zr₂Co, HfCo₂, FeGe, FeSi and Cr₃Si lay about 0.1 to 0.2 eV per atom above measured ones, but those of Pt's alloys with Cr or Fe (CrPt₃, FePt, FePt₃ and Fe₃Pt) lay about as far below.", "r²SCAN can give a metal moments that are too large, or that the real one lacks, and can choose the wrong order.", "The moment on Ce is the spin alone, without the orbital moment, which opposes the spin and is usually larger."], "caution": "Some of these results are doubtful; see the notes after them.", "structure": {"cell": {"a": 9.099, "c": 5.206}, "sites": [["Ce", "2a", 0, 0, 0], ["Cr", "8f", 0.25, 0.25, 0.25], ["Al", "8i", 0.3508, 0, 0], ["Al", "8j", 0.2739, 0.5, 0]], "relaxed_in": "r²SCAN", "before_relaxation": {"source": "a calculated one from the Materials Project", "space_group": "I4/mmm", "cell": {"a": 9.012, "c": 5.024}, "sites": [["Ce", "2a", 0, 0, 0], ["Cr", "8f", 0.25, 0.25, 0.25], ["Al", "8i", 0.3426, 0, 0], ["Al", "8j", 0.2761, 0.5, 0]]}}, "values": {"formation_energy_eV_per_atom": -0.289, "energy_above_hull_meV_per_atom": 5, "cohesive_energy_eV_per_atom": 3.88, "band_gap_eV": 0.0, "states_at_fermi_level_per_eV_per_atom": 0.35, "unenhanced_sommerfeld_coefficient_mJ_per_K2_per_mol_of_atoms": 0.83, "density_g_per_cm3": 4.34, "volume_Å3_per_atom": 16.58, "magnetic_order": "antiferromagnetic", "kind_of_order_is_decided_in_this_method": true, "net_moment_μB_per_formula_unit": 0.0, "dimensions_of_bonding": 3, "is_polar": false, "nearest_neighbours_Å": {"Cr–Cr": 2.6, "Cr–Al": 2.63, "Al–Al": 2.72, "Ce–Al": 3.19}, "neighbours": {"Ce": "12 Al (4 at 3.19 and 8 at 3.32 Å) and 8 Cr at 3.47 Å", "Cr": "2 Cr at 2.60 Å, 8 Al (4 at 2.63 and 4 at 2.78 Å) and 2 Ce at 3.47 Å [icosahedron]", "Al1": "9 Al (1 at 2.72, 4 at 2.84 and 4 at 3.23 Å), 4 Cr at 2.78 Å and 1 Ce at 3.19 Å", "Al2": "4 Cr at 2.63 Å, 6 Al (4 at 2.84 and 2 at 2.91 Å) and 2 Ce at 3.32 Å [distorted icosahedron]"}, "lowest_mixture_of_other_formulas": [{"formula": "CrAl", "space_group": "Pm-3m", "share_of_atoms": 0.538, "formation_energy_eV_per_atom": -0.232, "structure_is_by_analogy": true}, {"formula": "CeAl3", "space_group": "P6_3/mmc", "share_of_atoms": 0.308, "formation_energy_eV_per_atom": -0.45, "structure_is_from": "the Materials Project"}, {"formula": "CrAl3", "space_group": "I4/mmm", "share_of_atoms": 0.154, "formation_energy_eV_per_atom": -0.201, "structure_is_from": "the Materials Project"}], "energy_above_that_mixture_meV_per_atom": 5}, "notes_on_the_results": {"notes": ["The formation energy is relative to fcc Ce, antiferromagnetic bcc Cr and fcc Al.", "The relaxed crystal is itself among the listed phases, one from the Materials Project, and the Materials Project or the COD lists a sample in its space group.", "In its magnetic order, a distortion shifts atoms by up to 0.03 Å, which is averaged out in the structure that is given."]}, "run_times": {"relaxation_and_ground_state": ["r²SCAN single point, 10 runs (13 atoms): from 26 s (256 k-points, light settings) to 78 s (256 k-points, spin-polarised, light settings) on 4 vCPUs (AMD EPYC), summing to 8.6 min.", "r²SCAN single point, 20 runs (spin-polarised): from 28 s (13 atoms, 180 k-points, light settings) to 6.2 min (26 atoms, 128 k-points, light settings) on 16 vCPUs (AMD EPYC), summing to 37 min.", "r²SCAN relaxation, 5 runs (spin-polarised): from 55 s (13 atoms, 180 k-points, 4 steps) to 11 min (26 atoms, 96 k-points, 7 steps) on 16 vCPUs (AMD EPYC), summing to 18 min.", "r²SCAN single point with band energies (26 atoms, 250 k-points, bands at 78 k-points, spin-polarised): 2.8 min on 16 vCPUs (AMD EPYC).", "Together these used 16 vCPU-hours."]}}